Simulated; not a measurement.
{"formula": "LiNb3O8", "space_group": "P2_1/c", "property": "spin–orbit splittings at the band edges", "method": {"name": "r²SCAN with spin–orbit coupling", "program": "dft", "known_error": "In our tests on 11 semiconductors with no atom heavier than tellurium, r²SCAN's split-off energies were typically 5% under the measured ones (in Carrier and Wei, arXiv:cond-mat/0403409), while its gaps are usually too narrow, and its spin splittings have had only one test against measurement (Sakano et al., arXiv:1205.3005)."}, "notes": ["The bands, and so the gap, were made self-consistent with spin–orbit coupling, with no atom moved.", "The crystal has an inversion, which with time reversal keeps every level twofold, so no band's spins are split.", "Coordinates of k are in the reciprocal axes of the conventional cell.", "The remaining notes are on the crystal's structure and ground state.", "In a wide-gap oxide of Ti, V, Nb, Ta, Mo or W, the gap in r²SCAN is typically 0 to 15% below the measured edge of absorption, by our tests."], "values": {"r²SCAN_gap_without_the_coupling_eV": 3.6, "r²SCAN_gap_with_the_coupling_eV": 3.59, "valence_top_at": "zone-boundary point k = (0.5, 0, 0)", "conduction_bottom_at": "near k = (0, 0.29, 0)", "valence_spin_splitting_meV": 0, "valence_spin_splitting_coefficient_α_eV_Å": 0, "conduction_spin_splitting_meV": 0, "conduction_spin_splitting_coefficient_α_eV_Å": 0}, "measured": ["Measured: band gap 3.71 eV (powder, diffuse reflectance).", "Measured: band gap 3.76 eV (powder, diffuse reflectance)."], "structure": {"cell": {"a": 7.492, "b": 5.025, "c": 15.326, "beta": 107.31}, "sites": [["Li", "4e", 0.2395, 0.2426, 0.0794], ["Nb", "4e", 0.0189, 0.7417, 0.1648], ["Nb", "4e", 0.2516, 0.7453, 0.4257], ["Nb", "4e", 0.4912, 0.2336, 0.3314], ["O", "4e", 0.0003, 0.0626, 0.0986], ["O", "4e", 0.085, 0.584, 0.7838], ["O", "4e", 0.1479, 0.0668, 0.451], ["O", "4e", 0.2364, 0.5975, 0.155], ["O", "4e", 0.2789, 0.0813, 0.8451], ["O", "4e", 0.3527, 0.6032, 0.5395], ["O", "4e", 0.4143, 0.068, 0.2177], ["O", "4e", 0.4612, 0.578, 0.8994]], "relaxed_in": "r²SCAN", "starting_structure": "a measured one from the Crystallography Open Database"}, "ground_state": {"method": "r²SCAN", "program": "dft", "energy_above_hull_meV_per_atom": 0, "magnetic_order": "none"}, "notes_on_the_results": {"notes": ["Without the coupling, neither edge is a threefold level that lies clear of the other bands, so no split-off energy is given."]}, "run_times": {"this_property": ["r²SCAN+SOC single point with band energies (48 atoms, 18 k-points, with a search for the band edges): 91 min on 16 vCPUs (AMD EPYC)."]}}